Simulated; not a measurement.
{"formula": "Zr3Zn2", "space_group": "P4_2/mnm", "property": "magnetic ground state among collinear orders", "method": {"name": "r²SCAN", "program": "dft", "known_error": "On metals with no moment on V to Ni or in an f shell in our tests, it told rightly whether a magnet has a net moment or is an antiferromagnet in 4 of 7, gave moments to 7 of 18 that have no magnetic order, and made weak magnets' moments several times too large. Its competing phases and elements may have used any of our builds. Put on one zero, their energies agreed within 0.13 meV per atom in nine of ten, but about one magnetic run in fifty ended in another state."}, "notes": ["The moments are spins alone, and a site's is that within a sphere whose radius is about 0.4 of its atom's shortest bond.", "A label such as Zr1 counts that element's sites, in the structure's order."], "caution": "Some of these results are doubtful; see the notes after them.", "structure": {"cell": {"a": 7.567, "c": 6.846}, "sites": [["Zr", "4d", 0, 0.5, 0.25], ["Zr", "4f", 0.1484, 0.1484, 0], ["Zr", "4g", 0.2946, 0.7054, 0], ["Zn", "8j", 0.379, 0.379, 0.1946]], "relaxed_in": "r²SCAN", "starting_structure": "a calculated one from the Materials Project"}, "values": {"magnetic_order": "ferromagnetic", "kind_of_order_is_decided_in_this_method": false, "net_moment_μB_per_formula_unit": 1.65, "magnetisation_T": 0.2, "site_moments_μB": {"Zr1": 0.33, "Zr2": 0.31, "Zr3": 0.19}, "spin_polarisation_at_fermi_level_percent": -18, "list_of_orders": [{"order": "parallel spins", "energy_meV_per_magnetic_atom": 0}, {"order": "spins opposed in none of the Zr1–Zr2 pairs at 3.36 Å, half of the Zr2–Zr2 pairs at 5.33 Å and none at 5.78 Å (0.3 μB on only half of the Zr)", "energy_meV_per_magnetic_atom": 0.8}, {"order": "spins opposed in half of the Zr2–Zr2 pairs at 5.33 Å and half at 5.78 Å (0.3 μB on only 1/3 of the Zr)", "energy_meV_per_magnetic_atom": 3.8}]}, "ground_state": {"method": "r²SCAN", "program": "dft", "energy_above_hull_meV_per_atom": 31}, "notes_on_the_results": {"notes": ["By their coarse meshes of k-points, the list's energies can be several meV off.", "The polarisation is averaged over about 0.1 eV, and is negative since it favours the minority spin.", "Another structure of this formula, one from Alexandria in space group P4/mmm, lies 17 meV per atom below the crystal.", "The magnetic order is undecided, since the lowest states are too close to rank with confidence. One of them has opposed spins and no net moment, and the values are for another. DFT often gives a metal weak moments that the real one lacks, so this one's may not be real.", "This is the lowest state found from 26 collinear starts. The list's distances and energies, per Zr, are from rougher runs with fewer k-points, on the structure relaxed from parallel spins. With the two compared states relaxed and with the full k-points, the best other state lies 0.2 meV per Zr higher. The list leaves out further states, from +4.3 up."]}}